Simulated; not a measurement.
{"conductor": "CoSi2 (fluorite)", "boundary": "Σ5 (310)[001] symmetric tilt boundary", "disorientation_deg": 36.9, "guest": "B in place of Si", "series": ["The resistance that guests add to the Σ5 (310)[001] symmetric tilt boundary of CoSi2 (fluorite)", "The resistance that B adds to conductors' grain boundaries"], "method": "Landauer transmission at zero bias between two semi-infinite perfect crystals, from plane-wave PAW DFT in our DFT code, in r²SCAN, PBEsol and LAK (the meta-GGA of Lebeda, Aschebrock and Kümmel), all on one structure. The junction's potential comes from a slab of 357 atoms, with about 15 Å or more of each crystal, k-points that span 38 Å or more, a Gaussian smearing of 0.1 eV and no search for lower electronic states. Each crystal's potential comes from a bulk run of its own. The plane waves fade out smoothly around 510 eV in r²SCAN, 390 eV in PBEsol and 570 eV in LAK. The conductance per area, G, is averaged over the electrons' energies at 300 K, with the atoms at rest, and is summed over 310 inequivalent k-points in r²SCAN, which the program refined. With G₁ and G₂ the perfect crystals' ballistic conductances, the specific resistance is 1/G − (1/G₁ + 1/G₂)/2, a formula that takes the arriving electrons' directions to be randomised. 1 fΩ m² is 10⁻¹⁵ Ω m². Those sizes and methods are of the cell with 1.12 guests per nm². The clean boundary has the same cutoffs, in its own repeat.", "structure_found_by": "The clean boundary is flat, ordered and at 0 K. 6,984 trials on interatomic potentials, ranked by the learned potential PET-MAD, proposed its forms, at the crystal's own composition. r²SCAN relaxed the best in a periodic bicrystal, whose boundaries are about 12 Å apart, and this is the lowest that ended soundly, or the simplest that ties with it. It was then set between two perfect crystals at r²SCAN's lattice, which were held at the offset of that bicrystal's grains, and r²SCAN relaxed the 19 Å between them again, in a slab with about 7 Å or more of each. At 1.12 guests per nm², a learned potential proposed the guest's sites, r²SCAN relaxed 6 of them, and the lowest sound one was taken. Every cell was relaxed as a bicrystal with guests at one of its two boundaries, whose grains could part and slide, and then between perfect crystals as the clean one was. The guests are an ordered array, and not a random one. The dilute guest had no moment over 0.1 μB, so no cell has spin.", "tests": "On 15 ordered grain boundaries in 11 conductors, 25 Å of each crystal in the slab changed the resistance by at most 0.5%. Relaxing a region about 10 Å thicker around each of those boundaries changed its resistance by at most 2%. As a second code, SIESTA with TBtrans repeated 200 of our smaller ordered boundaries in PBEsol, on the same structures and by the same formula. Of those, 95 had a guest, and 183 were drawn at random. It gave no result on 2 more. Our DFT code's whole resistance differed from SIESTA's by a median 1.3%, and by at most 20%. In seven null tests, in which the guest was the host's own atom in a shaken supercell, the resistance came within 1.5% of the clean boundary's, and our margin for a real change is twice that. Without the refined run, what the guests add in the main method moved by a median 0.2% of the clean boundary's resistance, and by at most 3%, in 51 cells of 19 cases. A null test at copper's coherent twin was then 3.6% off, so without that run the margin is 7% at a boundary that reflects under a tenth.", "lab_check": "We found no usable measurement of what a known amount of an impurity adds to a boundary's resistance. On elemental metals' clean boundaries this method missed its lab check, as in earlier studies, since real polycrystals resisted up to several times as much.", "doubts": ["Some of these results are doubtful; see the notes after them."], "the_dilute_site": {"about": "In r²SCAN, PBEsol and RPBE, on r²SCAN's structures, scaled to each method's lattice, at a fixed length and at 0 K. A negative energy favours the boundary over the guest's lowest such site in the bulk. In 20 tests, twice the area moved such an energy by about 0.04 eV on average (3 to 6% of the mean size), and by 0.2 eV at most. The lab check above isn't of these energies.", "sort": "in place of Si", "distance_from_the_boundary's_plane_A": 0.01, "segregation_energy_eV": {"r²SCAN": -1.99, "PBEsol": -1.69, "RPBE": -1.59}}, "by_coverage": [{"guests_per_nm2": 1.12, "guests'_spacing_along_their_rows_and_between_those_A": [8.4, 10.6], "doubts": ["Some of these results are doubtful; see the notes after them."], "results": {"r²SCAN": {"specific_resistance_fOhm_m2": 2.71, "conductance_per_fOhm_m2": 0.252, "perfect_crystal's_ballistic_conductance_per_fOhm_m2": 0.796, "percent_of_channels_reflected": 68.3, "program's_estimate_of_the_k_sum's_error_in_the_conductance_percent": 0.9}, "PBEsol": {"specific_resistance_fOhm_m2": 2.54, "conductance_per_fOhm_m2": 0.2649, "perfect_crystal's_ballistic_conductance_per_fOhm_m2": 0.809, "percent_of_channels_reflected": 67.2, "program's_estimate_of_the_k_sum's_error_in_the_conductance_percent": 0.8}, "LAK": {"specific_resistance_fOhm_m2": 2.88, "conductance_per_fOhm_m2": 0.2406, "perfect_crystal's_ballistic_conductance_per_fOhm_m2": 0.787, "percent_of_channels_reflected": 69.4, "program's_estimate_of_the_k_sum's_error_in_the_conductance_percent": 0.9}}, "clean_boundary's_specific_resistance_fOhm_m2": {"r²SCAN": 2.35, "PBEsol": 2.23, "LAK": 2.47}, "added_resistance_fOhm_m2": {"r²SCAN": 0.36, "PBEsol": 0.31, "LAK": 0.41}, "added_as_percent_of_the_clean": {"r²SCAN": 15, "PBEsol": 14, "LAK": 17}, "agreement": "All 3 methods with a value have it raise the resistance, by 14% to 17%.", "in_r²SCAN": {"guest's_neighbours_within_1.25_times_its_shortest_bonds_A": {"Co": [1.96, 1.97, 1.99], "Si": [2.09, 2.1]}, "widening_over_the_clean_boundary_A": -0.04, "grains'_slide_from_the_start_A": 0.03, "largest_change_in_a_distance_under_3.5_A_from_the_start_A": 0.01, "guest's_Bader_charge_e": -0.76}, "notes_on_the_results": {"doubts": ["In r²SCAN and PBEsol and LAK this cell or the clean one lacks the second, refined self-consistent run, so their difference is less sure."]}}], "the_boundary": {"about": "In r²SCAN, for the clean boundary in the periodic bicrystal. A bond joins unlike atoms within 2.88 Å. An atom is disturbed if its neighbours lie, as a root mean square, over a tenth of the shortest bond from their places in either grain.", "lattice_constants_A": [5.316, 5.316, 5.316], "energy_J_m2": 1.29, "excess_volume_A3_per_A2": 0.22, "repeat's_area_A2": 89.4, "the_boundary's_plane_is": "no mirror or glide plane", "disturbed_atoms_per_nm2": 56.0, "net_bonds_missing_per_nm2": 7.8, "shortest_distances_A": {"bicrystal": {"Co–Co": 2.49, "Co–Si": 2.18, "Si–Si": 2.38}, "bulk": {"Co–Co": 3.76, "Co–Si": 2.3, "Si–Si": 2.66}}}, "structure_at_1.12_guests_per_nm2": {"guest's_place_among_the_atoms_between_counted_from_0": 70, "repeat_in_the_plane_A": [[10.6311, 0.0, 0.0], [0.0, 8.4046, 0.0]], "lower_crystal": {"fills_the_heights_below_A": 2.401, "vectors_A": [[-5.3155, 0.0, 0.0], [0.0, -8.4046, 0.0], [2.6578, -2.5214, 0.8405]], "atoms_A": [["Co", 10.621, 0.145, 6.183], ["Si", 11.95, -0.696, 7.864], ["Si", 14.607, -2.376, 11.226]]}, "atoms_between_A": [["Si", 9.288, 6.032, 2.818], ["Si", 3.979, 6.029, 2.827], ["Si", 6.632, 6.029, 2.825], ["Si", 1.322, 6.032, 2.82], ["Co", -0.011, 1.826, 2.822], ["Co", 5.306, 1.826, 2.821], ["Si", 1.324, 3.502, 3.662], ["Si", 6.632, 3.508, 3.663], ["Si", 9.288, 3.504, 3.663], ["Si", 3.979, 3.508, 3.661], ["Co", 2.65, 7.712, 3.666], ["Co", 7.96, 7.715, 3.659], ["Si", 3.984, 0.98, 4.506], ["Si", 9.287, 0.989, 4.504], ["Si", 1.319, 0.985, 4.504], ["Si", 6.629, 0.984, 4.509], ["Co", 5.307, 5.189, 4.509], ["Co", -0.011, 5.191, 4.49], ["Si", 6.629, 6.878, 5.338], ["Si", 1.317, 6.873, 5.34], ["Si", 3.981, 6.873, 5.348], ["Si", 9.295, 6.876, 5.327], ["Co", 7.949, 2.663, 5.352], ["Co", 2.663, 2.66, 5.349], ["Si", 1.339, 4.36, 6.144], ["Si", 9.277, 4.362, 6.158], ["Co", 5.309, 0.154, 6.205], ["Co", -0.02, 0.146, 6.192], ["Si", 3.987, 4.345, 6.187], ["Si", 6.635, 4.354, 6.194], ["Si", 1.328, 1.815, 7.018], ["Co", 2.647, 6.033, 7.024], ["Co", 7.969, 6.063, 7.01], ["Si", 9.277, 1.827, 7.038], ["Si", 3.971, 1.822, 7.057], ["Si", 6.641, 1.835, 7.077], ["Co", 0.009, 3.526, 7.8], ["Si", 1.302, 7.71, 7.862], ["Si", 3.989, 7.697, 7.882], ["Si", 6.623, 7.708, 7.891], ["Si", 9.295, 7.738, 7.889], ["Co", 5.309, 3.523, 7.908], ["Si", 9.341, 5.239, 8.634], ["Si", 1.308, 5.213, 8.674], ["Si", 6.684, 5.182, 8.677], ["Si", 3.937, 5.165, 8.695], ["Co", 2.614, 0.942, 8.739], ["Co", 7.966, 0.984, 8.778], ["Si", 1.319, 2.675, 9.468], ["Si", 9.31, 2.694, 9.474], ["Si", 3.911, 2.68, 9.502], ["Co", 5.296, 6.802, 9.61], ["Co", 0.006, 6.947, 9.627], ["Si", 6.657, 2.755, 9.647], ["Co", 8.135, 4.413, 10.339], ["Si", 6.585, 0.108, 10.357], ["Si", 3.921, 0.105, 10.401], ["Co", 2.555, 4.329, 10.434], ["Si", 9.302, 0.329, 10.558], ["Si", 1.311, 0.318, 10.567], ["Si", 9.076, 6.335, 11.09], ["Si", 1.523, 6.291, 11.095], ["Si", 3.961, 5.993, 11.166], ["Co", 5.169, 1.823, 11.167], ["Si", 6.646, 5.896, 11.175], ["Co", 0.007, 2.159, 11.286], ["Co", 10.603, 4.859, 11.742], ["Si", 4.142, 3.662, 12.227], ["Co", 6.592, 3.623, 12.234], ["Si", 8.885, 3.345, 12.325], ["B", 4.037, 0.761, 12.38], ["Si", 1.589, 3.4, 12.395], ["Si", 7.011, 1.383, 12.393], ["Co", 2.78, 7.622, 12.428], ["Co", 7.876, 7.69, 12.434], ["Si", 0.019, 1.466, 13.342], ["Si", 1.321, 5.754, 13.491], ["Si", 9.347, 5.783, 13.5], ["Si", 6.703, 5.748, 13.547], ["Co", 5.154, 1.857, 13.566], ["Si", 3.946, 5.878, 13.569], ["Co", 2.76, 4.026, 14.215], ["Si", 1.457, 8.221, 14.315], ["Si", 9.22, 8.21, 14.318], ["Co", 8.036, 4.109, 14.333], ["Si", 3.995, -0.004, 14.337], ["Si", 6.598, 8.38, 14.365], ["Co", 5.325, 6.649, 15.111], ["Co", 0.047, 6.61, 15.142], ["Si", 1.382, 2.436, 15.179], ["Si", 9.302, 2.451, 15.196], ["Si", 6.655, 2.478, 15.223], ["Si", 3.975, 2.441, 15.354], ["Si", 1.389, 4.922, 15.987], ["Co", 7.992, 0.736, 16.003], ["Si", 9.327, 4.94, 16.022], ["Si", 4.013, 4.949, 16.03], ["Co", 2.657, 0.724, 16.043], ["Si", 6.672, 4.961, 16.041], ["Co", 0.046, 3.256, 16.838], ["Si", 9.345, 7.467, 16.85], ["Si", 1.326, 7.454, 16.872], ["Si", 6.655, 7.458, 16.863], ["Si", 4.018, 7.461, 16.868], ["Co", 5.341, 3.295, 16.928], ["Si", 9.323, 1.585, 17.701], ["Co", 2.674, 5.781, 17.683], ["Co", 8.007, 5.797, 17.697], ["Si", 6.673, 1.589, 17.703], ["Si", 1.349, 1.576, 17.726], ["Si", 4.004, 1.58, 17.738], ["Si", 9.336, 4.098, 18.533], ["Si", 1.349, 4.102, 18.546], ["Co", 0.014, 8.312, 18.552], ["Co", 5.341, 8.304, 18.545], ["Si", 6.69, 4.124, 18.573], ["Si", 3.995, 4.117, 18.577], ["Si", 9.329, 6.621, 19.39], ["Si", 4.004, 6.624, 19.385], ["Si", 1.348, 6.62, 19.382], ["Si", 6.673, 6.626, 19.392], ["Co", 8.002, 2.423, 19.392], ["Co", 2.675, 2.424, 19.405], ["Si", 6.67, 0.739, 20.233], ["Si", 1.351, 0.737, 20.238], ["Si", 9.321, 0.74, 20.238], ["Si", 4.01, 0.736, 20.24], ["Co", 5.339, 4.951, 20.238], ["Co", 0.022, 4.938, 20.227], ["Si", 4.011, 3.264, 21.081], ["Si", 9.327, 3.261, 21.076], ["Si", 6.669, 3.263, 21.076], ["Si", 1.348, 3.261, 21.082], ["Co", 2.678, 7.46, 21.068], ["Co", 7.999, 7.462, 21.073], ["Si", 1.349, 5.781, 21.909], ["Si", 6.668, 5.784, 21.915], ["Si", 4.008, 5.784, 21.915], ["Si", 9.327, 5.781, 21.912], ["Co", 0.021, 1.579, 21.918], ["Co", 5.34, 1.581, 21.915]], "upper_crystal": {"fills_the_heights_above_A": 22.336, "vectors_A": [[5.3155, 0.0, 0.0], [0.0, 8.4046, 0.0], [-2.6578, 2.5214, 0.8405]], "atoms_A": [["Co", 5.338, 3.261, 16.873], ["Si", 4.009, 4.101, 18.554], ["Si", 1.352, 5.782, 21.915]]}}, "notes_on_the_results": {"doubts": ["Few or none of the search's random starts led straight to this form, so a lower one may well exist."]}, "run_times": ["r²SCAN relaxation between two leads, in our DFT code (231 atoms): 19 s on one H200.", "r²SCAN relaxation of a bicrystal and its third vector, in our DFT code, 2 runs (174 atoms): 60 to 218 s each on 32 vCPUs (AMD EPYC, Intel Xeon).", "r²SCAN relaxation between two leads, in our DFT code (237 atoms): 255 s on 32 vCPUs (AMD EPYC).", "r²SCAN transmission in our DFT code, 2 runs (351 to 357 atoms): 384 to 470 s each on one H100.", "PBEsol transmission in our DFT code, 2 runs (351 to 357 atoms): 323 to 340 s each on one H100.", "LAK transmission in our DFT code, 2 runs (351 to 357 atoms): 456 to 471 s each on one H100."]}